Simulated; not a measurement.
{"formula": "ZrTiNi2Cu2Al2", "space_group": "P-4m2", "property": "surface energy and work function", "of": {"face": "(1 0 1)", "terminations": ["half a plane of Cu, with ZrTi at 0.80 Å beneath it as cut", "half a plane of Cu, with Cu at 0.14 Å and 2 Al at 0.94 Å beneath it as cut"]}, "method": {"name": "r²SCAN on a slab", "program": "dft", "known_error": "In our r²SCAN tests, work functions were 0.2 eV too low on average and up to 0.7 (37 faces of 16 crystals), and five elements' mean surface energies within 21% of measurement; compounds' are untested."}, "notes": ["The slab has no spin, so any moment that Ni would take up at the face is left out.", "The surface stress is rough: in our test on one face of a metal, it went from 0.8 to 1.9 N/m with the mesh and the thickness.", "The cut leaves half of one plane on each side, and a face that ends in a whole plane can have very different values.", "The slab's two sides differ, so its energy and stress are their means, and any pair of numbers is in the order of the terminations.", "The slab is bare and stoichiometric. A learned potential (PET-OMat) chose its cut and starting positions, from which r²SCAN relaxed it, with its middle held. A reconstruction may have been missed, and no other thickness was tried."], "structure": {"cell": {"a": 4.252, "c": 6.059}, "sites": [["Zr", "1a", 0, 0, 0], ["Ti", "1c", 0.5, 0.5, 0.5], ["Ni", "2g", 0, 0.5, 0.2662], ["Cu", "2g", 0, 0.5, 0.7305], ["Al", "1b", 0.5, 0.5, 0], ["Al", "1d", 0, 0, 0.5]], "relaxed_in": "r²SCAN", "starting_structure": "a calculated one from the Open Quantum Materials Database", "slab": {"atoms": 48, "thickness_A": 10.4, "surface_cell": {"a": 4.25, "b": 14.8, "gamma": 90.0}}}, "values": {"mean_surface_energy_J_per_m2": 2.1, "work_function_eV": [3.2, 3.95], "mean_tensile_surface_stress_averaged_over_directions_N_per_m": 2.9, "outer_atoms_move_out_from_slab_middle_A": [{"Cu": -0.27}, {"Cu": -0.2}]}, "ground_state": {"method": "r²SCAN", "program": "dft", "energy_above_hull_meV_per_atom": 20, "magnetic_order": "none"}, "notes_on_the_results": {"notes": ["The cut breaks 14.3 Ni–Cu (2.81 to 3.01 Å), 9.5 Cu–Al (2.54 to 2.68 Å), 9.5 Ti–Al (3.01 to 3.03 Å), 9.5 Zr–Al (3.01 to 3.03 Å), 9.5 Zr–Cu (2.68 Å), 6.4 Ni–Al (2.55 to 2.67 Å), 6.4 Ti–Cu (2.54 Å), 3.2 Ti–Ni (2.55 Å) and 3.2 Zr–Ni (2.67 Å) bonds per nm², for the two new faces together.", "Another cut of this face gives 2.11 J/m², as the mean of its two sides."]}, "run_times": {"this_property": ["The learned potential PET-OMat, first guess at the structure, which DFT may not use (8 atoms): 9 s on 4 vCPUs (AMD EPYC).", "The learned potential PET-OMat, screening and relaxations of candidate slabs, 3 runs (at most 112 atoms): from 40 s (1 face) to 4.8 min (13 faces) on 16 vCPUs (AMD EPYC), summing to 6.4 min.", "r²SCAN relaxation in a fixed cell, 4 runs (cell with vacuum): from 20 s (24 atoms, 81 k-points, 4 steps) to 86 s (48 atoms, 27 k-points, 5 steps) on 16 vCPUs, summing to 3.8 min.", "r²SCAN single point, 5 runs: from 28 s (24 atoms, 117 k-points, cell with vacuum) to 87 s (48 atoms, 52 k-points, cell with vacuum) on 16 vCPUs (AMD EPYC), summing to 3.8 min.", "r²SCAN single point, 3 runs (8 atoms): from 39 s (1,859 k-points) to 2.3 min (1,976 k-points) on 4 vCPUs (Intel Xeon), summing to 4.2 min.", "Together these used 4.0 vCPU-hours.", "These runs were for 4 cuts of its faces together."]}}